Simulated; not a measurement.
{"formula": "BaPd3In", "space_group": "Imma", "property": "Bader charges", "method": {"name": "r²SCAN, with Bader's analysis of the density", "program": "our DFT code", "known_error": "In our tests on over 100 crystals, our DFT code's and VASP's mean charges of an element differed by 0.01 e in the median, and by about 0.3 e at most, in perchlorates, where our DFT code's match a calculation with all the electrons."}, "notes": ["Sites are numbered by element in the order of the structure's list, and are given only where an element's atoms differ by 0.05 e or more.", "A Bader charge is not an oxidation state: in a salt it's usually smaller, and in an alloy it also counts how the atoms share the space.", "Our own script averages the atoms' charges, and gives any maximum of the density on a bond between two like atoms of a non-metal or metalloid to those atoms.", "Electrons between the atoms, as in an electride, count as an atom's unless the density has a maximum there."], "values": {"mean_charges_e": {"Ba": 1.32, "Pd": -0.57, "In": 0.38}, "charges_of_unlike_sites_e": {"Pd1": -0.47, "Pd2": -0.61}, "mean_basin_volumes_Å3": {"Ba": 27.6, "Pd": 23.2, "In": 21.7}}, "structure": {"cell": {"a": 5.665, "b": 9.351, "c": 8.981}, "sites": [["Ba", "4e", 0, 0.25, 0.4535], ["Pd", "4e", 0, 0.25, 0.8428], ["Pd", "8g", 0.25, 0.5192, 0.25], ["In", "4a", 0, 0, 0]], "relaxed_in": "r²SCAN", "starting_structure": "a calculated one from the Alexandria database"}, "ground_state": {"method": "r²SCAN", "program": "our DFT code", "energy_above_hull_meV_per_atom": 63, "magnetic_order": "none"}, "run_times": {"this_property": ["Our DFT code, r²SCAN single point with Bader charges (10 atoms, 360 k-points): 35 s on 4 vCPUs (AMD EPYC)."]}}